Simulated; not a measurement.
{"defect": "a vacancy of O", "place": "0.1 Å into the amorphous Al₂O₃ from interface 1, amorphous ZrO₂ under amorphous Al₂O₃", "stack": "amorphous ZrO₂ on amorphous Al₂O₃", "series": ["the O vacancy in a stack of amorphous ZrO₂ on amorphous Al₂O₃, by its depth at interface 1, amorphous ZrO₂ under amorphous Al₂O₃"], "model": "The clean cell has 250 atoms and is 11.0 × 11.0 Å in the plane. It repeats 12 Å of amorphous ZrO₂ and 11 Å of amorphous Al₂O₃, with no vacuum. The periodic stack has 12 Å of amorphous ZrO₂ and 11 Å of amorphous Al₂O₃, with two abrupt interfaces and no hydrogen. Both glasses were melted and quenched together, with walls to keep their cations from mixing, on the learned potential NEP89, and then annealed on the learned potential PET-MAD, while a restraint kept the layers from polarising along the normal. This one was chosen from 8 that r²SCAN relaxed, by their energies, gaps, built-in fields and odd coordinations. It was made with Hf, of which Zr then replaced all. r²SCAN aged it by keeping whichever of 294 local disturbances lowered it, and relaxed its atoms and its period at a fixed area. The glass rearranged a little on that replacement, with atoms moving by up to 1.3 Å. It is one model of many possible local structures.", "method": "Plane-wave PAW DFT in our DFT code, with waves that fade out about a cutoff of 510 eV and end at 561, the one k-point (¼, ¼, ¼) and 0.01 eV of Gaussian smearing. The meta-GGA r²SCAN and the screened hybrid HSE06 each relaxed all the atoms, at a fixed lattice. The learned potential PET-MAD, which knows no charge, relaxed 50 starts near this site and proposed 16 forms. Rough neutral single points, and then the relaxed states' orbitals, suggested which charges could be stable with the Fermi level between about -0.2 and 5.4 eV on HSE06's scale below. No charge past ±4 was tried, nor past ±2 in a cell that differs from the clean one only by an O atom or an added H. r²SCAN relaxed the likeliest forms, and some that were built by rule, with the charge +2, +1, 0 or −1. In each charge that it held, it also relaxed any new form among the lowest two that another learned potential found from those forms and 32 or more distortions. That search had two rounds, whose starts and forms are counted together, repeats included. The second had more and other distortions, and handed up to twice as many forms to r²SCAN. HSE06 relaxed the lowest of them and further starts, with the charge +2, +1, 0, −1 or −2. Each charge's lowest state was then solved again, in every functional, with a free spin and a search for lower electronic states. A charge counts only if it stays at the defect. Its periodic images are removed by this study's own solution of Komsa and Pasquarello's model, with a Gaussian charge and a fitted dipole between layers of calculated permittivity, lined up at the far atoms. As a check, HSE06 relaxed each state again in a cell of twice the area, without that search. A layer's band edges are calculated apart, in the same functional on a k-mesh, and lined up by the potential at its inner atoms. They are the bulk material's, and lack a thin layer's confinement, though a monolayer's are those of the lone sheet. A crystal's have r²SCAN's shift from spin–orbit coupling, which nothing else has, and a glass's lie in the tails of its bands. No energy has vibrations or temperature.", "known_errors": "Against 10 measured levels of dangling bonds at Si and SiC under SiO₂, HSE06 was 0.58 eV off on average (28% of the gap). That failed our check, as it did no better between like cases than predicting no change. On Si its +1/0 levels were on average 0.31 eV too low (28%), and its 0/−1 levels 0.13 eV too high (12%). On SiC those of a C adatom over a second-layer C, which may not be the measured centre, were 2.01 eV too high (62%). Against 46 measured levels of main-group defects in bulk crystals, placed in the middle of such stacks' channels, HSE06 gave a value for 43, and was 0.13 eV off on average (7% of the gap). That missed our marks, but beat predicting no change between like cases. Against 24 measured levels of transition metals placed likewise, HSE06 was 0.18 eV off on average (13% of the gap). That passed our check. Against 9 measured levels in insulators, which are less surely assigned, HSE06 gave a value for 7, and was 0.54 eV off on average (8% of the insulator's calculated gap), mostly too low. That missed our marks, but beat predicting no change between like cases. Against 36 measured valence offsets at insulators, HSE06 was 0.73 eV off on average (36% of their size), mostly too low. That missed our marks, but beat predicting no change between like cases. HSE06's isotropic hyperfine couplings were a median of 22% from 9 measured ones. That missed our marks, but beat predicting no change between like cases. A 4×4 k-mesh moved r²SCAN's formation energies of seven defects by up to 0.03 eV (about 1%) in a stack on Si that is 12 Å wide, and a Si vacancy's by 0.18 eV (about 5%) in one of 11 Å. The search for forms had one round unless the method says two, and it can miss a lower one, above all in a glass. After one round, a harder search put some charge over 0.1 eV lower in r²SCAN in 18 of 70 random defects, by 0.55 eV on average (19% of those formation energies) and up to 1.3. After two, a third round did so in 8 of 50 others, by 0.47 eV on average (23% of those formation energies) and up to 1.0. A state with fewer than two unpaired electrons had our DFT code's light search for lower electronic states, and its standard one lowered none of 180 such states. In 139 defects, VASP's r²SCAN levels on the same structures differed by 0.02 eV on average (0.8% of the first layer's HSE06 gap).", "notes": ["In HSE06 these atoms have left their sites in the clean stack, by up to 2.5 Å: in charge +2, Al134. The energies and levels of such a charge include that rearrangement.", "In HSE06's charge +2 the atoms that have moved or rebonded reach nearly or right across the cell, so that form may need its own periodic images. A cell of twice the area gave no check of it.", "No vacancy was annealed. An ionic glass can close up around an ionised one, so charge +2 may reach lower forms, which would raise its levels. In two bulk cells of amorphous IGZO, anneals gained 0.5 to 0.9 eV, though much of that may have been the glass's own ageing.", "A level within about 1 eV of an edge of amorphous Al₂O₃ may be that of a carrier which the glass traps by itself, beside the defect.", "At a level outside the gap of amorphous ZrO₂, one of the two charges would in time give its carrier to those bands. It stays at the defect here, since this thin cell's gap is wider or its own atoms hold it."], "conventions": "Edges, levels and orbitals count from each functional's own valence edge of amorphous ZrO₂, where that layer comes nearest to the defect. A formation energy has the Fermi level there, and exchanges atoms with O₂ molecules. Atoms keep their numbers in the clean stack. The near atoms' places count from the defect's centre, with z across the layers. Each is at its periodic image nearest that, so a bond may cross the cell's edge. An IAO charge is an atom's charge in our DFT code's intrinsic atomic orbitals. A distortion includes any shift of whole layers against each other, which so small a cell can exaggerate.", "the_site_in_the_clean_stack_in_HSE06": {"atoms": [{"atom": "O247", "bonds_angstrom": ["Al 1.769", "Al 1.835", "Zr 2.150"], "bond_angles_degrees": [104.0, 120.5, 135.4], "iao_charge": -0.89}], "distances_between_its_neighbours_angstrom": [2.84, 3.41, 3.69]}, "band_edges_eV": {"HSE06": {"amorphous ZrO₂": {"valence": 0.0, "conduction": 5.06}, "amorphous Al₂O₃": {"valence": -0.05, "conduction": 5.39}}, "HISS": {"amorphous ZrO₂": {"valence": 0.0, "conduction": 5.85}, "amorphous Al₂O₃": {"valence": -0.12, "conduction": 6.39}}, "TASK": {"amorphous ZrO₂": {"valence": 0.0, "conduction": 4.67}, "amorphous Al₂O₃": {"valence": 0.03, "conduction": 6.14}}, "r²SCAN": {"amorphous ZrO₂": {"valence": 0.0, "conduction": 3.99}, "amorphous Al₂O₃": {"valence": 0.04, "conduction": 4.41}}}, "lowest held charges as the Fermi level rises through the gap of amorphous ZrO₂": {"HSE06": ["+2", "0", "−1"], "HISS": ["+2", "0", "−1"], "TASK": ["+2", "0", "−1"], "r²SCAN": ["+2", "0"]}, "charge_transition_levels": [{"charges": "+2/+1", "eV": {"HSE06": 4.72, "HISS": 5.33, "TASK": 4.4, "r²SCAN": 3.93}, "against amorphous ZrO₂": {"in the gap": ["HSE06", "HISS", "TASK", "r²SCAN"]}, "in_HSE06": {"both_charges_can_be_the_lowest": false, "mass_weighted_distortion_angstrom_root_u": 19.5, "note": "The two charges differ in their bonds, so the distortion and any relaxation energy include that rebonding, which may have a barrier.", "from the edges of amorphous ZrO₂, eV": {"over_valence": 4.72, "under_conduction": 0.34}, "from the edges of amorphous Al₂O₃, eV": {"over_valence": 4.77, "under_conduction": 0.67}, "at the fixed atoms of charge +1": {"vertical_level_eV": 2.49, "relaxation_energy_eV": 2.23}}}, {"charges": "+2/0", "eV": {"HSE06": 4.1, "HISS": 4.74, "TASK": 3.66, "r²SCAN": 3.32}, "against amorphous ZrO₂": {"in the gap": ["HSE06", "HISS", "TASK", "r²SCAN"]}, "in_HSE06": {"both_charges_can_be_the_lowest": true, "mass_weighted_distortion_angstrom_root_u": 20.8, "note": "The two charges differ in their bonds, so the distortion and any relaxation energy include that rebonding, which may have a barrier.", "from the edges of amorphous ZrO₂, eV": {"over_valence": 4.1, "under_conduction": 0.96}, "from the edges of amorphous Al₂O₃, eV": {"over_valence": 4.15, "under_conduction": 1.29}}}, {"charges": "+1/0", "eV": {"HSE06": 3.48, "HISS": 4.16, "TASK": 2.92, "r²SCAN": 2.7}, "against amorphous ZrO₂": {"in the gap": ["HSE06", "HISS", "TASK", "r²SCAN"]}, "in_HSE06": {"both_charges_can_be_the_lowest": false, "mass_weighted_distortion_angstrom_root_u": 8.5, "note": "The two charges differ in their bonds, so the distortion and any relaxation energy include that rebonding, which may have a barrier.", "from the edges of amorphous ZrO₂, eV": {"over_valence": 3.48, "under_conduction": 1.59}, "from the edges of amorphous Al₂O₃, eV": {"over_valence": 3.52, "under_conduction": 1.92}, "at the fixed atoms of charge +1": {"vertical_level_eV": 5.17, "relaxation_energy_eV": 1.69}, "at the fixed atoms of charge 0": {"vertical_level_eV": 1.47, "relaxation_energy_eV": 2.01}, "eV in a cell of twice the area": 3.47}}, {"charges": "0/−1", "eV": {"HSE06": 4.66, "HISS": 5.28, "TASK": 4.33}, "against amorphous ZrO₂": {"in the gap": ["HSE06", "HISS", "TASK"]}, "in_HSE06": {"both_charges_can_be_the_lowest": true, "mass_weighted_distortion_angstrom_root_u": 3.5, "from the edges of amorphous ZrO₂, eV": {"over_valence": 4.66, "under_conduction": 0.41}, "from the edges of amorphous Al₂O₃, eV": {"over_valence": 4.7, "under_conduction": 0.74}, "at the fixed atoms of charge −1": {"vertical_level_eV": 3.64, "relaxation_energy_eV": 1.01}, "eV in a cell of twice the area": 4.67}}, {"charges": "−1/−2", "eV": {"HSE06": 5.2, "HISS": 5.95, "TASK": 4.93}, "against amorphous ZrO₂": {"over the conduction edge": ["HSE06", "HISS", "TASK"]}, "in_HSE06": {"both_charges_can_be_the_lowest": true, "mass_weighted_distortion_angstrom_root_u": 2.7, "from the edges of amorphous ZrO₂, eV": {"over_valence": 5.2, "under_conduction": -0.14}, "from the edges of amorphous Al₂O₃, eV": {"over_valence": 5.25, "under_conduction": 0.19}, "at the fixed atoms of charge −2": {"vertical_level_eV": 4.38, "relaxation_energy_eV": 0.82}, "eV in a cell of twice the area": 5.24}}], "U = E(q+1) + E(q−1) − 2E(q), in eV, by q": {"+1": {"HSE06": -1.25, "HISS": -1.18, "TASK": -1.48, "r²SCAN": -1.23}, "0": {"HSE06": 1.18, "HISS": 1.12, "TASK": 1.4}, "−1": {"HSE06": 0.55, "HISS": 0.67, "TASK": 0.6}}, "charge_states": [{"charge": "+2", "formation_energy_eV": {"HSE06": -1.78, "HISS": -2.55, "r²SCAN": 0.06}, "in_HSE06": {"net_spin_moment_mu_B": 0, "atoms": [{"atom": "Al131", "bonds_angstrom": {"O228": 1.737, "O244": 1.74, "O88": 1.769, "O82": 1.774}, "bond_angles_degrees": [88.9, 94.2, 108.4, 115.3, 118.6, 125.0], "iao_charge": 1.32, "iao_charge_in_the_clean_stack": 1.28}, {"atom": "Al134", "bonds_angstrom": {"O118": 1.827, "O48": 1.829, "O238": 1.852, "O88": 1.891, "O82": 1.908}, "iao_charge": 1.25, "iao_charge_in_the_clean_stack": 1.27}, {"atom": "Zr2", "bonds_angstrom": {"O221": 1.956, "O48": 2.006, "O210": 2.011, "O226": 2.035, "O50": 2.2, "O82": 2.766}, "iao_charge": 1.58, "iao_charge_in_the_clean_stack": 1.62}, {"atom": "Zr12", "bonds_angstrom": {"O53": 2.009, "O104": 2.041, "O93": 2.092, "O64": 2.102, "O210": 2.168, "O54": 2.186}, "iao_charge": 1.55, "iao_charge_in_the_clean_stack": 1.6}, {"atom": "O48", "bonds_angstrom": {"Al134": 1.829, "Zr2": 2.006, "Zr24": 2.143}, "bond_angles_degrees": [102.6, 120.1, 129.2], "iao_charge": -0.82, "iao_charge_in_the_clean_stack": -0.79}, {"atom": "Zr22", "bonds_angstrom": {"O41": 1.941, "O64": 2.0, "O117": 2.012, "O244": 2.03, "O94": 2.404}, "iao_charge": 1.65, "iao_charge_in_the_clean_stack": 1.67}, {"atom": "O82", "bonds_angstrom": {"Al131": 1.774, "Al134": 1.908, "Zr8": 2.167, "Zr2": 2.766}, "bond_angles_degrees": [88.7, 90.6, 91.4, 118.2, 129.1, 133.0], "iao_charge": -0.89, "iao_charge_in_the_clean_stack": -0.86}, {"atom": "O86", "bonds_angstrom": {"Zr25": 2.157, "Zr38": 2.183, "Zr37": 2.348, "Zr3": 2.373}, "bond_angles_degrees": [88.4, 90.3, 91.6, 93.1, 112.4, 156.0], "iao_charge": -0.83, "iao_charge_in_the_clean_stack": -0.86}], "distances_across_the_defect_angstrom": {"Al131–Al134": 2.62, "Al134–Zr2": 3.32, "Al131–Zr2": 4.18}, "new_bonds_angstrom": {"Zr2–O82": 2.77, "Zr15–O245": 2.6, "Zr22–O94": 2.4, "O48–Al134": 1.83, "O82–Al134": 1.91, "O88–Al134": 1.89, "O115–Al168": 1.83, "O118–Al134": 1.83, "Al131–O244": 1.74, "Al162–O191": 1.98}, "broken_bonds_angstrom": {"Zr12–O48": 3.65, "Zr22–O82": 3.73, "O86–Al161": 2.62, "O88–Al124": 2.36, "Al134–O191": 4.6, "Al134–O232": 3.61, "Al134–O242": 3.84, "Al168–O244": 2.95}, "largest_move_of_a_host_atom_angstrom": {"within 5 Å": 2.45, "beyond": 0.78}, "included_correction_for_periodic_images_eV": 0.09, "near_atoms_angstrom": {"O48": [0.14, 0.92, -1.43], "Al134": [1.31, -0.47, -1.22], "O82": [-0.2, -1.63, -1.15], "Zr2": [-1.84, 0.59, -1.28], "O228": [0.58, -1.77, 1.76], "Al131": [0.53, -2.52, 0.2], "O238": [2.5, 0.89, -0.77], "O221": [-2.75, -0.61, -0.03], "O242": [0.56, 2.62, 0.94], "O88": [2.12, -1.9, -0.29], "Zr24": [1.29, 2.61, -0.79], "O116": [-1.74, -0.65, 2.46], "O191": [0.42, 1.01, 3.05], "Al152": [-1.34, 1.02, 3.07], "O210": [-2.42, 2.5, -1.02], "Al124": [2.38, -1.88, 2.06], "O226": [-2.15, -0.59, -2.9], "O118": [2.37, -0.97, -2.62], "O232": [3.53, -0.66, 1.63], "Zr8": [-0.99, -2.39, -3.02], "O64": [-0.18, 3.74, -1.78], "O244": [0.44, -4.25, 0.42], "O50": [-3.92, 0.77, -1.95], "O41": [0.0, -4.16, -2.66], "Zr12": [-1.96, 3.53, -2.87], "O94": [1.88, 4.74, -0.35], "O104": [-2.39, 2.08, -4.24], "Zr22": [-0.2, -5.36, -1.15], "O54": [-0.41, 3.75, -4.4], "O117": [-2.19, -5.36, -0.83], "O93": [-3.98, 3.94, -2.53], "O53": [-2.09, 5.46, -3.42], "Zr37": [-3.26, 1.26, -9.0], "Zr3": [4.46, 1.47, -9.22], "O86": [-4.79, 1.01, -10.76], "Zr25": [4.82, -0.04, 11.53], "Zr38": [-5.11, 2.87, 11.7]}}, "higher_forms_without_the_electronic_search": {"r²SCAN": [{"eV_higher": 0.65, "net_spin_moment_mu_B": 0, "new_bonds_angstrom": {"Zr2–O100": 2.35, "Zr2–O242": 2.13, "Zr9–O237": 2.39, "Zr22–O53": 2.45, "Zr22–O103": 2.78, "O66–Al134": 1.8, "O88–Al134": 1.72, "O115–Al168": 1.85, "Al131–O244": 1.76, "Al162–O191": 1.98}, "broken_bonds_angstrom": {"Zr2–O50": 3.35, "Zr2–O226": 3.51, "Zr15–O66": 3.39, "Zr40–O50": 3.13, "O88–Al124": 2.74, "Al134–O191": 3.98, "Al134–O242": 3.84, "Al168–O244": 2.88}}, {"eV_higher": 0.76, "net_spin_moment_mu_B": 0, "new_bonds_angstrom": {"Zr22–O53": 2.43, "O66–Al134": 1.82, "O88–Al134": 1.72, "O115–Al168": 1.85, "Al131–O244": 1.76, "Al162–O191": 2.02}, "broken_bonds_angstrom": {"Zr15–O66": 3.21, "O88–Al124": 2.77, "Al134–O191": 4.04, "Al134–O242": 3.83, "Al168–O244": 2.9}}, {"eV_higher": 0.81, "net_spin_moment_mu_B": 0, "new_bonds_angstrom": {"Zr22–O53": 2.49, "O115–Al168": 1.85, "Al131–O244": 1.78}, "broken_bonds_angstrom": {"Al168–O244": 2.85}}, {"eV_higher": 0.94, "net_spin_moment_mu_B": 0, "new_bonds_angstrom": {"Zr9–O237": 2.29, "Zr22–O53": 2.31, "Al131–O244": 1.83}, "broken_bonds_angstrom": {"Zr36–O237": 3.14, "O86–Al161": 2.65}}]}}, {"charge": "+1", "formation_energy_eV": {"HSE06": 2.94, "HISS": 2.78, "r²SCAN": 3.99}, "in_HSE06": {"net_spin_moment_mu_B": 1, "atoms": [{"atom": "Al131", "bonds_angstrom": {"O82": 1.711, "O88": 1.73, "O228": 1.761, "O244": 1.796}, "bond_angles_degrees": [91.4, 96.6, 105.7, 108.0, 120.1, 133.3], "iao_charge": 1.25, "iao_charge_in_the_clean_stack": 1.28}, {"atom": "Al134", "bonds_angstrom": {"O238": 1.825, "O242": 1.843, "O232": 1.907, "O191": 1.955}, "bond_angles_degrees": [81.0, 84.6, 92.7, 95.7, 134.5, 165.5], "iao_charge": 1.08, "iao_charge_in_the_clean_stack": 1.27}, {"atom": "Zr2", "bonds_angstrom": {"O48": 1.986, "O210": 2.022, "O226": 2.095, "O221": 2.124, "O50": 2.179}, "iao_charge": 1.45, "iao_charge_in_the_clean_stack": 1.62}, {"atom": "Al168", "bonds_angstrom": {"O196": 1.74, "O190": 1.777, "O78": 1.779, "O115": 1.849}, "bond_angles_degrees": [85.6, 104.5, 109.1, 115.6, 116.7, 123.0], "iao_charge": 1.37, "iao_charge_in_the_clean_stack": 1.36}, {"atom": "O244", "bonds_angstrom": {"Al131": 1.796, "Al132": 1.859, "Zr22": 2.065}, "bond_angles_degrees": [97.8, 120.4, 131.8], "iao_charge": -0.85, "iao_charge_in_the_clean_stack": -0.83}], "distances_across_the_defect_angstrom": {"Al131–Al134": 3.43, "Al134–Zr2": 3.91, "Al131–Zr2": 4.24}, "new_bonds_angstrom": {"Zr22–O53": 2.46, "O115–Al168": 1.85, "Al131–O244": 1.8}, "broken_bonds_angstrom": {"Al168–O244": 2.89}, "largest_move_of_a_host_atom_angstrom": {"within 5 Å": 0.8, "beyond": 0.69}, "hirshfeld_spins": {"Zr2": 0.32, "Al134": 0.27, "Al131": 0.05}, "hyperfine_couplings_MHz": [{"atom": "Al134", "isotope": "Al-27", "isotropic": 372.7, "principal_values": [355.9, 356.7, 405.5]}, {"atom": "Zr2", "isotope": "Zr-91", "isotropic": -186.5, "principal_values": [-211.4, -175.9, -172.4]}, {"atom": "O238", "isotope": "O-17", "isotropic": -40.9, "principal_values": [-49.0, -36.9, -36.7]}, {"atom": "O242", "isotope": "O-17", "isotropic": -31.7, "principal_values": [-42.5, -26.3, -26.2]}], "localised_orbitals": [{"eV": 3.04, "spin": "up", "filling": 1.0, "share_on_the_near_atoms": 0.9, "largest_shares": {"Al134": 0.28, "Zr2": 0.26, "O242": 0.06, "O238": 0.05}}, {"eV": 4.97, "spin": "down", "filling": 0.0, "share_on_the_near_atoms": 0.68, "largest_shares": {"Zr2": 0.25, "Al134": 0.14, "O242": 0.04}}], "included_correction_for_periodic_images_eV": 0.02, "near_atoms_angstrom": {"Al134": [1.45, 0.69, 0.95], "Zr2": [-1.83, 0.75, -1.16], "O238": [2.16, 1.1, -0.68], "O228": [0.53, -1.8, 1.75], "Al131": [0.56, -2.51, 0.14], "O82": [-0.52, -2.45, -1.19], "O48": [-0.43, 1.87, -2.0], "O242": [0.93, 2.46, 0.97], "O191": [0.62, 0.75, 2.72], "O221": [-2.9, -0.68, 0.0], "O88": [2.22, -2.08, -0.07], "O116": [-1.76, -0.64, 2.47], "Zr24": [1.11, 2.96, -1.01], "O232": [3.02, -0.24, 1.51], "Al152": [-1.25, 1.02, 2.98], "O226": [-2.12, -0.51, -2.82], "Al124": [2.33, -1.95, 1.95], "O210": [-2.57, 2.59, -0.79], "O244": [0.47, -4.29, 0.38], "O50": [-3.9, 0.81, -1.85], "O78": [-0.92, -3.61, 3.24], "Zr22": [-0.67, -4.75, -1.28], "O190": [0.78, 4.91, 2.37], "Al132": [1.86, -5.19, 1.22], "O196": [-2.0, 5.09, 1.69], "Al168": [-0.77, -5.32, 2.78], "O115": [-1.01, 5.32, 4.58]}}, "change of HSE06's formation energy in a cell of twice the area, eV": 0.0, "higher_forms_without_the_electronic_search": {"HSE06": [{"eV_higher": 0.1, "net_spin_moment_mu_B": 1, "new_bonds_angstrom": {"Zr2–O82": 2.22, "Zr22–O53": 2.41, "O115–Al168": 1.84, "Al131–O244": 1.79}, "broken_bonds_angstrom": {"Zr2–O50": 3.13, "Zr4–O114": 2.92, "Zr22–O82": 3.36, "Al168–O244": 2.96}}], "r²SCAN": [{"eV_higher": 0.08, "net_spin_moment_mu_B": 1, "new_bonds_angstrom": {"Zr2–O82": 2.24, "Zr22–O53": 2.41, "O115–Al168": 1.84, "Al131–O244": 1.79}, "broken_bonds_angstrom": {"Zr2–O50": 3.12, "Zr22–O82": 3.33, "Al168–O244": 2.95}}, {"eV_higher": 0.18, "net_spin_moment_mu_B": 1, "new_bonds_angstrom": {"Zr22–O53": 2.29, "Al131–O244": 1.86}}, {"eV_higher": 0.28, "net_spin_moment_mu_B": 1, "new_bonds_angstrom": {"Zr22–O53": 2.4, "O88–Al134": 1.82, "O95–Al124": 2.2, "O115–Al168": 1.85, "Al131–O244": 1.76, "Al162–O191": 2.03}, "broken_bonds_angstrom": {"O88–Al124": 2.8, "Al134–O191": 3.29, "Al134–O242": 3.09, "Al168–O244": 2.86}}, {"eV_higher": 0.41, "net_spin_moment_mu_B": 1, "new_bonds_angstrom": {"Zr22–O53": 2.45, "O66–Al134": 1.82, "O88–Al134": 1.73, "O115–Al168": 1.86, "Al131–O244": 1.76, "Al162–O191": 2.03}, "broken_bonds_angstrom": {"Zr15–O66": 3.24, "O88–Al124": 2.76, "Al134–O191": 4.04, "Al134–O242": 3.81, "Al168–O244": 2.89}}, {"eV_higher": 0.44, "net_spin_moment_mu_B": 1}]}}, {"charge": "0", "formation_energy_eV": {"HSE06": 6.42, "HISS": 6.93, "r²SCAN": 6.69}, "in_HSE06": {"net_spin_moment_mu_B": 0, "atoms": [{"atom": "Al131", "bonds_angstrom": {"O82": 1.747, "O88": 1.81, "O228": 1.811, "Al134": 2.611}, "bond_angles_degrees": [82.2, 86.5, 87.4, 105.7, 122.8, 151.9], "iao_charge": 0.81, "iao_charge_in_the_clean_stack": 1.28}, {"atom": "Al134", "bonds_angstrom": {"O238": 1.839, "O242": 1.863, "O232": 1.972, "O191": 1.991, "Al131": 2.611}, "iao_charge": 0.95, "iao_charge_in_the_clean_stack": 1.27}, {"atom": "Zr2", "bonds_angstrom": {"O48": 1.994, "O210": 2.025, "O226": 2.08, "O221": 2.111, "O50": 2.177}, "iao_charge": 1.51, "iao_charge_in_the_clean_stack": 1.62}], "distances_across_the_defect_angstrom": {"Al131–Al134": 2.61, "Al131–Zr2": 3.39, "Al134–Zr2": 3.82}, "largest_move_of_a_host_atom_angstrom": {"within 5 Å": 0.22, "beyond": 0.07}, "localised_orbitals": [{"eV": 2.0, "spin": "both", "filling": 1.0, "share_on_the_near_atoms": 0.92, "largest_shares": {"Al131": 0.3, "Al134": 0.22, "Zr2": 0.1, "O228": 0.06}}, {"eV": 5.23, "spin": "both", "filling": 0.0, "share_on_the_near_atoms": 0.38, "largest_shares": {"Zr2": 0.25, "Zr12": 0.12, "Zr15": 0.04, "O210": 0.04}}], "included_correction_for_periodic_images_eV": 0.0, "near_atoms_angstrom": {"Al131": [0.39, -1.53, 0.02], "Al134": [1.4, 0.72, 0.88], "Zr2": [-1.82, 0.76, -1.17], "O228": [0.45, -1.94, 1.79], "O238": [2.29, 1.27, -0.63], "O82": [-0.52, -2.46, -1.14], "O242": [0.78, 2.48, 0.93], "O48": [-0.41, 1.92, -1.98], "O191": [0.6, 0.76, 2.71], "O221": [-2.88, -0.65, -0.02], "O88": [2.09, -2.12, -0.09], "O116": [-1.78, -0.7, 2.43], "O232": [2.98, -0.28, 1.48], "Al152": [-1.27, 0.96, 2.98], "Zr24": [1.1, 3.03, -1.02], "O226": [-2.11, -0.49, -2.81], "Al124": [2.23, -2.03, 1.89], "O210": [-2.55, 2.61, -0.78], "O50": [-3.88, 0.84, -1.88]}}, "change of HSE06's formation energy in a cell of twice the area, eV": 0.0, "higher_forms_without_the_electronic_search": {"r²SCAN": [{"eV_higher": 0.6, "net_spin_moment_mu_B": 0, "new_bonds_angstrom": {"O115–Al126": 2.22, "O116–Al131": 1.98, "Al131–O221": 2.1}, "broken_bonds_angstrom": {"Zr40–O50": 3.09, "O88–Al131": 3.22}}, {"eV_higher": 0.77, "net_spin_moment_mu_B": 0, "new_bonds_angstrom": {"Zr2–Al134": 3.24, "O115–Al168": 1.86, "Al131–O244": 1.86}, "broken_bonds_angstrom": {"Zr2–O50": 2.89, "Al168–O244": 2.89}}, {"eV_higher": 0.83, "net_spin_moment_mu_B": 0, "new_bonds_angstrom": {"Zr2–O82": 2.29, "Zr2–Al134": 3.23, "Zr22–O53": 2.35, "Al131–O244": 1.96}, "broken_bonds_angstrom": {"Zr2–O50": 3.22, "Zr22–O82": 3.07, "Al132–O244": 2.53}}]}}, {"charge": "−1", "formation_energy_eV": {"HSE06": 11.08, "HISS": 12.21}, "in_HSE06": {"net_spin_moment_mu_B": 1, "atoms": [{"atom": "Al131", "bonds_angstrom": {"O82": 1.749, "O88": 1.818, "O228": 1.82, "Al134": 2.574}, "bond_angles_degrees": [83.6, 87.1, 87.6, 105.6, 121.5, 151.5], "iao_charge": 0.8, "iao_charge_in_the_clean_stack": 1.28}, {"atom": "Al134", "bonds_angstrom": {"O238": 1.84, "O242": 1.862, "O232": 1.974, "O191": 2.029, "Al131": 2.574}, "iao_charge": 0.92, "iao_charge_in_the_clean_stack": 1.27}, {"atom": "Zr2", "bonds_angstrom": {"O48": 2.02, "O210": 2.035, "O226": 2.156, "O221": 2.181, "O50": 2.216}, "iao_charge": 1.31, "iao_charge_in_the_clean_stack": 1.62}, {"atom": "Zr12", "bonds_angstrom": {"O48": 2.151, "O64": 2.152, "O104": 2.176, "O53": 2.192, "O93": 2.214, "O54": 2.231, "O210": 2.235}, "iao_charge": 1.5, "iao_charge_in_the_clean_stack": 1.6}], "distances_across_the_defect_angstrom": {"Al131–Al134": 2.57, "Al131–Zr2": 3.43, "Al134–Zr2": 3.8}, "largest_move_of_a_host_atom_angstrom": {"within 5 Å": 0.24, "beyond": 0.23}, "hirshfeld_spins": {"Zr2": 0.44, "Zr12": 0.28}, "hyperfine_couplings_MHz": [{"atom": "Zr2", "isotope": "Zr-91", "isotropic": -50.5, "principal_values": [-68.8, -51.1, -31.5]}, {"atom": "Zr12", "isotope": "Zr-91", "isotropic": 23.9, "principal_values": [-1.6, 34.0, 39.3]}, {"atom": "Al134", "isotope": "Al-27", "isotropic": 16.7, "principal_values": [15.6, 16.0, 18.6]}, {"atom": "O50", "isotope": "O-17", "isotropic": -7.4, "principal_values": [-15.6, -4.0, -2.8]}], "localised_orbitals": [{"eV": 2.1, "spin": "up", "filling": 1.0, "share_on_the_near_atoms": 0.92, "largest_shares": {"Al131": 0.3, "Al134": 0.22, "Zr2": 0.1, "O228": 0.06}}, {"eV": 2.19, "spin": "down", "filling": 1.0, "share_on_the_near_atoms": 0.93, "largest_shares": {"Al131": 0.31, "Al134": 0.23, "Zr2": 0.08, "O228": 0.06}}, {"eV": 4.02, "spin": "up", "filling": 1.0, "share_on_the_near_atoms": 0.52, "largest_shares": {"Zr2": 0.36, "Zr12": 0.22}}], "included_correction_for_periodic_images_eV": 0.04, "near_atoms_angstrom": {"Al131": [0.39, -1.5, 0.03], "Al134": [1.39, 0.72, 0.86], "Zr2": [-1.84, 0.81, -1.15], "O228": [0.44, -1.95, 1.8], "O238": [2.31, 1.3, -0.63], "O82": [-0.54, -2.44, -1.12], "O242": [0.79, 2.49, 0.94], "O48": [-0.37, 1.95, -1.94], "O191": [0.58, 0.78, 2.72], "O88": [2.09, -2.13, -0.08], "O221": [-2.98, -0.67, -0.02], "O116": [-1.79, -0.71, 2.43], "O232": [2.97, -0.27, 1.49], "Al152": [-1.29, 0.95, 2.98], "Zr24": [1.12, 3.06, -1.01], "Al124": [2.22, -2.03, 1.88], "O226": [-2.15, -0.5, -2.83], "O210": [-2.55, 2.65, -0.64], "O50": [-3.95, 0.85, -1.83], "Zr12": [-1.83, 3.37, -2.63], "O64": [-0.32, 4.43, -1.52], "O104": [-2.39, 2.14, -4.34], "O54": [-0.36, 3.75, -4.27], "O93": [-3.98, 3.82, -2.43], "O53": [-2.18, 5.43, -3.3]}}, "change of HSE06's formation energy in a cell of twice the area, eV": 0.01}, {"charge": "−2", "formation_energy_eV": {"HSE06": 16.28, "HISS": 18.15}, "in_HSE06": {"net_spin_moment_mu_B": 0, "atoms": [{"atom": "Al131", "bonds_angstrom": {"O82": 1.751, "O228": 1.827, "O88": 1.827, "Al134": 2.555}, "bond_angles_degrees": [84.9, 86.7, 87.9, 105.1, 120.7, 151.3], "iao_charge": 0.8, "iao_charge_in_the_clean_stack": 1.28}, {"atom": "Al134", "bonds_angstrom": {"O238": 1.834, "O242": 1.862, "O232": 1.977, "O191": 2.071, "Al131": 2.555}, "iao_charge": 0.9, "iao_charge_in_the_clean_stack": 1.27}, {"atom": "Zr2", "bonds_angstrom": {"O48": 2.019, "O210": 2.04, "O226": 2.16, "O221": 2.244, "O50": 2.267}, "iao_charge": 1.14, "iao_charge_in_the_clean_stack": 1.62}, {"atom": "Zr4", "bonds_angstrom": {"O41": 2.036, "O77": 2.053, "O54": 2.085, "O53": 2.107, "O250": 2.161, "O246": 2.222}, "iao_charge": 1.59, "iao_charge_in_the_clean_stack": 1.61}, {"atom": "O114", "bonds_angstrom": {"Zr21": 2.114, "Zr1": 2.175, "Zr7": 2.305}, "bond_angles_degrees": [93.6, 98.0, 108.1], "iao_charge": -0.86, "iao_charge_in_the_clean_stack": -0.87}], "distances_across_the_defect_angstrom": {"Al131–Al134": 2.56, "Al131–Zr2": 3.46, "Al134–Zr2": 3.83}, "broken_bonds_angstrom": {"Zr4–O114": 2.9}, "largest_move_of_a_host_atom_angstrom": {"within 5 Å": 0.24, "beyond": 0.3}, "localised_orbitals": [{"eV": 2.31, "spin": "both", "filling": 1.0, "share_on_the_near_atoms": 0.93, "largest_shares": {"Al131": 0.31, "Al134": 0.24, "Zr2": 0.08, "O228": 0.06}}, {"eV": 4.66, "spin": "both", "filling": 1.0, "share_on_the_near_atoms": 0.44, "largest_shares": {"Zr2": 0.31, "Zr12": 0.26, "O50": 0.05}}], "included_correction_for_periodic_images_eV": 0.13, "near_atoms_angstrom": {"Al131": [0.38, -1.5, 0.05], "Al134": [1.37, 0.72, 0.84], "Zr2": [-1.87, 0.82, -1.19], "O228": [0.43, -1.97, 1.82], "O238": [2.31, 1.31, -0.62], "O48": [-0.33, 1.91, -1.92], "O82": [-0.54, -2.45, -1.1], "O242": [0.78, 2.48, 0.94], "O191": [0.55, 0.79, 2.74], "O88": [2.09, -2.15, -0.06], "O221": [-3.04, -0.68, -0.01], "O116": [-1.8, -0.73, 2.45], "O232": [2.95, -0.27, 1.52], "Al152": [-1.31, 0.93, 2.99], "Zr24": [1.11, 3.07, -1.02], "Al124": [2.21, -2.04, 1.88], "O226": [-2.19, -0.55, -2.82], "O210": [-2.57, 2.64, -0.59], "O50": [-4.05, 0.81, -1.79], "O41": [-0.03, -4.13, -2.89], "O54": [-0.36, 3.74, -4.3], "O77": [-1.25, -3.32, -4.97], "O53": [-2.23, 5.43, -3.34], "Zr4": [-0.54, -5.2, -4.55], "O250": [1.55, 5.27, -4.5], "O246": [-2.01, 4.89, -5.94], "Zr21": [2.18, -4.09, -7.22], "O114": [0.4, -5.22, -7.29], "Zr1": [-0.98, -4.22, -8.63], "Zr7": [1.25, 4.25, -8.79]}}, "change of HSE06's formation energy in a cell of twice the area, eV": 0.05}], "to_add_to_HSE06's_formation_energies_eV": {"with O from amorphous Al₂O₃ that is in equilibrium with the element Al": -5.0}, "charges_tried_and_not_held": {"r²SCAN": {"−1": "an electron lay in the stack's own empty states, wholly or in part"}}, "agreement_of_the_functionals": {"formation_energies_of_one_sign": "4 of 5"}, "run_times": ["r²SCAN relaxation in our DFT code, 20 runs (249 to 250 atoms): 46 to 981 s each on 16 vCPUs (AMD EPYC, AMD EPYC 9755, Intel Xeon).", "search of the defect's forms with the learned potential PET-MAD, 2 runs (249 atoms): 270 to 421 s each on 16 vCPUs (AMD EPYC).", "r²SCAN single point with a search for lower states in our DFT code, 4 runs (249 to 250 atoms): 138 to 379 s each on 16 vCPUs (AMD EPYC).", "r²SCAN rough single points on the proposed forms in our DFT code, 2 runs (249 atoms): 104 to 185 s each on 16 vCPUs (AMD EPYC, Intel Xeon).", "relaxations with a learned potential, and not DFT, 6 runs (249 atoms): 8 to 18 s each on one shared H100.", "r²SCAN relaxation in our DFT code, 5 runs (249 atoms): 12 to 21 s each on one H100.", "r²SCAN single point with a search for lower states in our DFT code (249 atoms): 13 s on one H100.", "HSE06 relaxation in our DFT code (250 atoms): 357 s on 16 vCPUs (AMD EPYC).", "HSE06 single point with a search for lower states in our DFT code, 6 runs (249 to 250 atoms): 613 to 5,979 s each on 32 vCPUs (AMD EPYC, Intel Xeon).", "HSE06 relaxation in our DFT code, 12 runs (249 to 500 atoms): 19 to 94 s each on one H100.", "HSE06 single point with a search for lower states in our DFT code, 5 runs (249 atoms): 39 to 62 s each on one H100.", "HISS single point with a search for lower states in our DFT code, 6 runs (249 to 250 atoms): 638 to 3,236 s each on 32 vCPUs (AMD EPYC, Intel Xeon).", "TASK single point with a search for lower states in our DFT code, 6 runs (249 to 250 atoms): 159 to 881 s each on 16 vCPUs (AMD EPYC, Intel Xeon)."]}